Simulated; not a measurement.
{"material": "amorphous Zr₅₁P₂₀Ta₁₉Cu₁₀", "nominal_atomic_percent": {"Cu": 10.0, "P": 20.0, "Ta": 19.0, "Zr": 51.0}, "how_its_cells_were_made": "The learned potential PET-MAD-S 1.6 cooled 6 melts of about 100 atoms (starting temperature 2600 to 2900 K) at 29 to 32 K/ps, with its pressure corrected to DFT's, to 45% of their starting temperature, and then to 300 K in a few ps. VASP, in r²SCAN at one k-point, without spin, then relaxed each glass's atoms and volume at 0 K. So fast a quench leaves more disorder than a real glass has, and the composition may really crystallise or unmix.", "cell": "Number 4 of 6. One cell's values scatter about the glass's.", "atoms_in_the_cell": {"Cu": 10, "P": 21, "Ta": 19, "Zr": 52}, "structure": {"method": "A learned potential's quench, relaxed in r²SCAN by VASP.", "cubic_cell_side_angstrom": 12.438, "positions_angstrom": {"Cu": [[8.59, 0.97, 7.41], [6.08, 9.42, 2.82], [1.85, 4.71, 6.67], [4.8, 3.15, 10.93], [0.64, 7.31, 1.68], [0.86, 6.47, 7.97], [12.38, 8.8, 6.8], [1.86, 9.43, 0.7], [11.92, 12.39, 5.75], [7.49, 8.97, 0.6]], "P": [[2.22, 2.67, 12.03], [8.29, 5.45, 0.66], [4.26, 8.3, 9.82], [11.65, 9.75, 9.88], [2.61, 10.96, 8.95], [9.85, 0.83, 11.45], [3.38, 0.53, 6.03], [0.42, 6.27, 10.22], [8.11, 2.22, 3.98], [5.46, 12.4, 10.67], [11.33, 3.89, 5.66], [4.28, 9.06, 0.7], [1.28, 2.76, 8.22], [11.52, 3.73, 2.01], [9.82, 8.54, 1.02], [3.55, 9.13, 4.66], [5.35, 5.67, 2.64], [10.76, 12.02, 3.12], [2.06, 5.45, 1.77], [4.22, 5.18, 6.08], [8.62, 9.56, 9.19]], "Ta": [[9.44, 8.77, 6.75], [6.41, 0.19, 3.11], [10.62, 6.14, 1.31], [7.86, 9.12, 4.84], [11.18, 1.81, 7.27], [10.54, 7.81, 3.52], [8.33, 6.35, 5.79], [0.99, 8.88, 3.82], [3.6, 10.65, 11.3], [3.76, 6.55, 8.06], [5.24, 10.99, 5.09], [8.64, 5.45, 8.63], [11.13, 10.1, 4.81], [7.33, 4.37, 11.06], [8.87, 3.42, 6.32], [3.93, 4.59, 0.46], [6.33, 4.85, 7.37], [4.24, 9.25, 7.31], [2.03, 0.13, 0.62]], "Zr": [[7.21, 1.61, 11.83], [9.5, 4.64, 3.55], [6.16, 11.17, 0.57], [6.32, 9.74, 10.44], [11.93, 10.13, 1.69], [8.49, 7.51, 11.18], [9.27, 2.66, 9.47], [8.04, 12.21, 9.65], [11.77, 0.88, 0.95], [12.26, 1.93, 10.35], [4.72, 12.07, 8.09], [6.43, 4.23, 4.63], [0.95, 12.25, 3.48], [6.76, 7.75, 8.18], [10.64, 7.63, 8.94], [3.02, 1.1, 10.11], [8.94, 12.27, 5.1], [10.29, 5.29, 10.9], [0.72, 11.28, 11.04], [7.22, 10.74, 7.18], [0.34, 5.32, 3.71], [11.62, 4.43, 8.28], [11.86, 8.04, 11.82], [3.84, 1.25, 3.63], [2.33, 4.44, 9.87], [7.67, 7.01, 2.76], [8.75, 10.33, 2.58], [3.37, 7.47, 2.6], [10.63, 11.18, 7.99], [9.71, 10.55, 11.62], [1.95, 10.61, 6.02], [0.42, 4.7, 12.38], [3.41, 4.4, 3.83], [6.23, 1.36, 5.88], [3.55, 10.78, 2.57], [3.84, 2.86, 7.33], [8.8, 0.73, 1.76], [6.68, 3.48, 1.73], [5.43, 7.3, 5.21], [11.0, 2.05, 3.92], [2.19, 7.23, 5.81], [4.48, 1.37, 0.61], [9.67, 3.18, 0.29], [1.17, 0.29, 7.83], [1.28, 2.35, 5.43], [6.32, 2.25, 8.92], [2.7, 7.13, 11.69], [1.56, 2.71, 2.18], [11.23, 6.49, 6.01], [5.85, 6.86, 0.35], [1.55, 8.67, 9.11], [5.22, 5.7, 10.1]]}}, "density": {"method": "The volume that VASP's r²SCAN gave after the learned potential's quench.", "known_error": "Against 31 measured amorphous metals it was 3% high on average, and its root-mean-square error in a change was 9%.", "g_per_cm3": 8.17}, "resistivity": {"method": "Calculated by the Kubo–Greenwood formula, in r²SCAN without spin, by our plane-wave PAW DFT code, at 500 eV on a shifted 3×3×3 mesh. The formula's delta function is broadened to a half-width of 0.1 eV at 1/e of its height. The conductivity is averaged over the axes. The structure is VASP's relaxed one, with no thermal motion, so the temperature enters only by the Fermi function. Spin–orbit coupling, localisation beyond the cell, and a real sample's impurities, voids and surfaces are left out.", "known_error": "It narrowly missed our bar on 93 measured amorphous metals with under 40% of Mn, Fe and Co. It was about 10% low on average, and the root-mean-square error of the logarithm was 26% (32% among films), against 53% for one constant. By a split made afterwards, the 71 that are based on transition metals give 21% against 28%, with 83% of clearly different pairs in the right order, where our bar is 85%. All ten that measure over 300 µΩ cm came out at 0.4 to 0.7 of that. Only one of the 93 held nitrogen, and none was a boride or phosphide of an early transition metal.", "cautions": ["Some of these results are doubtful; see the notes after them."], "at_300_k_microohm_cm": 199.0, "at_other_broadenings_microohm_cm": {"0.05 eV": 215.0, "0.2 eV": 192.0, "0.4 eV": 180.0}, "notes_on_the_results": {"cautions": ["In this cell, the program found no broadening at which the conductivity is level at 300 K.", "Among the checked alloys that were calculated at 100 to 200 µΩ cm, one constant did as well as this method (22%), so a small difference from another such alloy may not be real."]}}, "density_of_states": {"method": "Our sums over the same levels, in r²SCAN without spin, by our plane-wave PAW DFT code, each broadened by exp(−x²/s²) with s = 0.15 eV, and counting both spins.", "known_error": "It wasn't checked against measurements. A measured Sommerfeld coefficient is larger than the bare one, by the electrons' coupling to vibrations and spins.", "at_the_fermi_level_per_ev_and_atom": 0.7}, "run_times": ["r²SCAN ground state and Kubo–Greenwood sums in our DFT code (102 atoms): 316 s on 16 vCPUs (AMD EPYC)."]}